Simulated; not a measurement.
{"kind": "a ferroelectric domain wall's energy and its barrier to moving", "material": "BN", "phase": "wurtzite (P6₃mc), whose non-polar parent has flat hexagonal layers. That phase is assumed, and needn't be the stable one, nor switch in practice", "condition": "a bulk crystal strained across its polar axis, by +2% in both directions, with c relaxed, as in a film", "wall": "180° wall on (10-10), the zigzag inversion boundary IDB*", "method": "Plane-wave PAW DFT at 0 K, with no applied field and no zero-point energy, in our DFT code, whose builds are named with the runs below. The main method is r²SCAN+rVV10, on whose forces the structures were relaxed. The periodic cell has 36 sites and two walls, and is 20 Å long. Its first two vectors are the single domain's, and its third was free, under that domain's own stress, so that the energies are enthalpies. The two domains were joined at a plane and relaxed, from 3 starts. The learned potential PET-MAD then relaxed 15 shaken or shifted copies of one wall, and found no other low form that passed our tests. The step is a climbing elastic band of 7 images, on which one wall moves by 2.25 Å to its next like place, everywhere at once. PET-MAD relaxed 4 starting paths, and DFT 2 of them, with steps that the potential proposed. All that was done again in r²SCAN and PBEsol, each from its own relaxed crystal. The values in LDA and HSE06 are single points on the main method's structures, stretched to each one's own lattice, which tend to agree better than separate relaxations would. Our DFT code's energies are on a 5×7×1 k-mesh through Γ, where the relaxations had it shifted, at a cutoff of 540 eV (510 in HSE06). Its search for lower electronic states was on for each of those points, which were closed shells, without spin. A real wall moves far more easily, by small nuclei and with the help of heat.", "numerical_checks": "In a few early wurtzites and PbTiO₃, VASP's wall energies and barriers on the same structures lay within 3% of these. In 19 walls a search three times as wide changed no energy by over 0.1%, and lowered no barrier by over 3.4 mJ/m² (7%). In short cells of 17 wurtzites and PbTiO₃ the RPA's wall energies lay 3 to 14% over r²SCAN's, and its barriers within 9%. In AgI, CuI and CuBr its energies were 25 to 290% higher, and its barriers up to 41%. In nine fluorites its energies lay within 3%, but for the Pbca wall's, which were about 10 mJ/m² (35 to 71%) lower, and its barriers were up to 54% higher. In longer cells GaN's values moved by under 1%, and the energy and barrier of PbTiO₃'s 90° wall by 1.5 and 11%.", "series": ["The 180° wall on (10-10), the zigzag inversion boundary IDB*, in bulk BN that is strained across its polar axis, changing the biaxial strain"], "lab_check": "No measured barrier or binding energy was found, nor any directly measured wall energy, so those are unchecked. The main method met five of six marks on walls' structure and gap, which were set beforehand. At GaN's (10-10) wall one domain's Ga layers lie 7.5 pm along c from the other's N layers, against a measured 8 ± 1 (7% less), and the wall expands by 4.7 pm, against 0 ± 4, which is the miss (1.7% of the planes' spacing; Labat et al., doi:10.1021/acsnano.5b03857). That plane is lower than (11-20), as is seen. The gap there is unchanged within 0.4%, where luminescence suggests a fall of 0.55% (arXiv:1607.04036). That met its mark only barely, so small changes of a gap shouldn't be trusted. In GaN with 31% Sc, the steps between facing columns are 2% larger for the metals, and 15% smaller for N, than those imaged in a film that its authors modelled at that share (arXiv:2312.08645).", "wall_energy_mJ_per_m2": {"r²SCAN+rVV10": 765.3, "r²SCAN": 743.9, "PBEsol": 751.0, "LDA": 797.3, "HSE06": 753.3}, "barrier_to_one_step_mJ_per_m2": {"r²SCAN+rVV10": 1582.1, "r²SCAN": 1581.6, "PBEsol": 1532.6, "LDA": 1599.1, "HSE06": 1652.8}, "agreement": "The methods agree on the sign of the wall's energy, and span 7% of the largest value. The methods agree on the sign of the barrier, and span 7% of the largest value.", "frame": "The wall lies in the xy plane, with the domain A above it and B below, and a step moves it upwards, so that B grows. From the non-polar parent, A's cations are shifted against its anions towards +x, and B's towards −x, and at a 90° wall both towards +z as well. A row is a line of atoms along x.", "in_r²SCAN+rVV10": {"single_domain": {"lattice_Å": {"a": 2.593, "c": 4.196}, "tensile_stress_GPa": {"a": 20.2, "c": 0.0}, "change_of_polarisation_as_the_wall_passes_by_Berry_phases_µC_per_cm2": 414.2}, "expansion_across_the_wall_pm": 4, "offset_of_A's_cation_lattice_from_B's_along_x_and_y_pm": [66, 0], "rows_across_the_wall": {"columns": "element, height above the wall (Å), shift along x (Å) from the middle of its three anions in the basal plane and the two along c", "rows": ["B -3.7 -0.525", "B -3.0 -0.529", "B -1.5 -0.532", "B -0.7 -0.453", "B 0.7 0.453", "B 1.5 0.532", "B 3.0 0.529", "B 3.7 0.525", "B 5.2 0.526"]}, "bonds_and_charges": {"about": "An ion's neighbours are the counter-ions within 1.27 times the mean of its three shortest bonds.", "in_a_domain": {"B": {"ions_by_number_of_neighbours": {"4": 2}, "shortest_mean_longest_bond_Å": [1.572, 1.583, 1.587], "least_and_most_Bader_charge": [2.25, 2.25]}, "N": {"least_and_most_Bader_charge": [-2.25, -2.25]}}, "within_2.9_Å_of_the_wall": {"B": {"ions_by_number_of_neighbours": {"4": 4}, "shortest_mean_longest_bond_Å": [1.563, 1.576, 1.602], "least_and_most_Bader_charge": [2.26, 2.26]}, "N": {"least_and_most_Bader_charge": [-2.26, -2.26]}}, "the_same_at_the_top_of_the_step": {"B": {"ions_by_number_of_neighbours": {"3": 1, "4": 4}, "shortest_mean_longest_bond_Å": [1.523, 1.566, 1.61], "least_and_most_Bader_charge": [2.26, 2.28]}, "N": {"least_and_most_Bader_charge": [-2.33, -2.2]}}}, "step": {"wall's_area_in_the_cell_Å2": 10.9, "images'_energies_meV": [0, 188, 827, 1074, 731, 1074, 887, 321, 0], "share_of_the_step's_dipole_by_formal_charges": [0.0, 0.06, 0.19, 0.3, 0.5, 0.7, 0.79, 0.91, 1.0], "furthest_move": "B, by 0.65 Å", "order": "The cell's 2 moving rows go one after another.", "field_that_would_tilt_every_image_below_the_start_to_first_order_MV_per_cm": 67.0}}, "in_r²SCAN": {"lattice_Å": {"a": 2.595, "c": 4.199}, "tensile_stress_GPa": {"a": 20.1, "c": 0.0}, "change_of_polarisation_as_the_wall_passes_by_Berry_phases_µC_per_cm2": 413.5}, "in_PBEsol": {"lattice_Å": {"a": 2.592, "c": 4.194}, "tensile_stress_GPa": {"a": 19.7, "c": 0.0}, "change_of_polarisation_as_the_wall_passes_by_Berry_phases_µC_per_cm2": 413.5}, "band_edges": {"about": "On the k-mesh, with the potentials lined up in the middles of the domains.", "r²SCAN+rVV10": {"gap_of_a_single_domain_eV": 5.986, "gap_of_the_cell_with_walls_eV": 5.9, "shifts_of_its_valence_and_conduction_edges_eV": [0.0, -0.08]}, "HSE06": {"gap_of_a_single_domain_eV": 6.821, "gap_of_the_cell_with_walls_eV": 6.738, "shifts_of_its_valence_and_conduction_edges_eV": [0.0, -0.08]}}, "structure_in_r²SCAN+rVV10": {"about": "The atoms within 5.5 Å of the plane where the domains were joined, in Å.", "cell": [[4.196, 0.0, 0.0], [0.0, 2.593, 0.0], [0.0, 1.296, 20.28]], "atoms": ["B 1.757 1.297 -5.253", "N 0.184 1.297 -5.254", "B -0.341 1.297 -3.753", "N 2.282 1.297 -3.753", "B 1.755 0.000 -3.009", "N 0.184 0.000 -3.007", "B -0.344 0.000 -1.497", "N 2.290 0.000 -1.502", "B 1.755 1.297 -0.794", "N 0.188 1.297 -0.791", "B 0.324 1.297 0.806", "N 1.891 1.297 0.802", "B 2.423 2.593 1.508", "N -0.211 2.593 1.514", "B 0.325 2.593 3.020", "N 1.895 2.593 3.018", "B 2.420 1.297 3.764", "N -0.203 1.297 3.764", "B 0.323 1.297 5.263", "N 1.895 1.297 5.264"]}, "run_times": ["r²SCAN+rVV10 relaxation of the unit cell in our DFT code, with starts or steps proposed by the learned potential PET-MAD, and its Berry phases, 2 runs (4 atoms): 29 to 35 s each on 8 vCPUs (AMD EPYC).", "r²SCAN+rVV10 relaxations and elastic bands of a clean wall in our DFT code, with starts or steps proposed by the learned potential PET-MAD (36 atoms): 366 s on 16 vCPUs (AMD EPYC).", "r²SCAN+rVV10 single points in our DFT code, with a search for lower electronic states (36 atoms): 31 s on 16 vCPUs (AMD EPYC).", "LDA relaxation of the unit cell in our DFT code, with starts or steps proposed by the learned potential PET-MAD, and its Berry phases, 2 runs (4 atoms): 23 to 35 s each on 8 vCPUs (AMD EPYC).", "LDA single points in our DFT code, with a search for lower electronic states (36 atoms): 7 s on 16 vCPUs (AMD EPYC).", "HSE06 relaxation of the unit cell in our DFT code, with starts or steps proposed by the learned potential PET-MAD, 2 runs (4 atoms): 23 to 28 s each on 8 vCPUs (AMD EPYC).", "HSE06 single points in our DFT code, with a search for lower electronic states (36 atoms): 15 s on one H200.", "r²SCAN relaxation of the unit cell in our DFT code, with starts or steps proposed by the learned potential PET-MAD, and its Berry phases, 2 runs (4 atoms): 27 to 34 s each on 8 vCPUs (AMD EPYC).", "r²SCAN relaxations and elastic bands of a clean wall in our DFT code, with starts or steps proposed by the learned potential PET-MAD (36 atoms): 390 s on 16 vCPUs (Intel Xeon).", "r²SCAN single points in our DFT code, with a search for lower electronic states (36 atoms): 10 s on 16 vCPUs (AMD EPYC).", "PBEsol relaxation of the unit cell in our DFT code, with starts or steps proposed by the learned potential PET-MAD, and its Berry phases, 2 runs (4 atoms): 21 s each on 8 vCPUs (AMD EPYC).", "PBEsol relaxations and elastic bands of a clean wall in our DFT code, with starts or steps proposed by the learned potential PET-MAD (36 atoms): 252 s on 16 vCPUs (AMD EPYC).", "PBEsol single points in our DFT code, with a search for lower electronic states (36 atoms): 14 s on 16 vCPUs (AMD EPYC)."]}